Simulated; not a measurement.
{"what": "the Si 2p XPS line at a defect", "defect": "a vacancy of Si", "place": "8.8 Å into the Si from interface 2, Si(001) under SiO₂", "stack": "SiO₂ on Si(001) (model 3)", "series": ["XPS lines: the Si vacancy in a stack of SiO₂ on Si(001) (model 3), by its depth at interface 2, Si(001) under SiO₂"], "model": "The clean cell has 208 atoms and is 10.9 × 10.9 Å in the plane. It repeats 18 Å of Si and 12 Å of amorphous SiO₂, with no vacuum. In the plane the Si has r²SCAN's lattice constant (a = 5.444 Å). The film is one small, fully bonded network of about 2.2 g/cm³, which stands in for the glass. The channel's atoms with one, two and three bonds to O number 2, 5 and 2 at interface 1, and 2, 5 and 0 at interface 2. The cell is one of 48 networks that were annealed by switching bonds under a model of springs, with six H atoms on chosen sorts of site. The learned potential PET-MAD relaxed the lowest, and r²SCAN chose among eight for a low energy, a clean gap, a small field in the channel and a usual density. The cell was aged until 47 anneals and pushes with PET-MAD proposed nothing that r²SCAN put 0.01 eV lower. r²SCAN then relaxed its atoms and its period. A real interface has many local structures, and this is only one. The disorder of so small a cell leaves a built-in field of about 0.5 V/nm in the film, in HSE06, which shifts its levels with depth.", "method": "XPS binding energies by ΔSCF in VASP 6.6.1, with plane waves to 420 eV and PAW potentials, in the screened hybrid HSE06, the meta-GGA r²SCAN and the GGA PBEsol, each self-consistent. A binding energy is the total energy with one core electron taken from one atom, less the ground state's, with the atoms held. The valence electrons relax about the hole. The hole is spherical and has no spin, and the other core electrons are frozen, so there are no multiplets, spin–orbit splittings, satellites or widths. The structures were relaxed beforehand in our DFT code's HSE06. The runs have the one k-point (¼, ¼, ¼). The electron leaves the cell, and the hole's periodic images are removed by this study's own solution of Komsa and Pasquarello's model, with the layers' calculated optical permittivities. That leaves a lone hole at its nearest interface, with the thick layer on each side going on for ever, and with any layer of under 8.5 Å between them as it is. No layer has free carriers. The defect has the lowest form that a search found near its site, from starts that were built by rule or proposed by learned potentials. It's named as it was built, and its bonds show what it became. Only a few of the added and near atoms have a hole. Most near ones were picked for a bond to an added atom or for the largest change of their potential in our DFT code, so they aren't typical. Each charge has the spin that a search for lower electronic states found in our DFT code, and keeps it with the hole. Of the charges that stayed at the defect, those given are up to three that HSE06 has lowest as the Fermi level crosses the gap of Si, with the one at its top, and the neutral one of a bare O vacancy. None under −4 was tried, and those over +4 only for some impurities and added protons. The defect's own images are removed by that model too, with static permittivities, and its cell is lined up with the clean stack at the far atoms. The PAW files are H, O and Si_GW. VASP's warning from BRMIX comes once, as a charged cell's run starts from neutral atoms' densities, and is harmless there. Where mixing didn't settle, a run went on by direct minimisation, and any error from FEXCP is that first try's.", "known_errors": "Against measurements, this study's HSE06 values (r²SCAN's at metals) were off on average by 0.32 eV (28.4%) in 55 shifts of atoms at interfaces or defects (with the right sign in 50 of the 51 of 0.3 eV or more), 0.33 eV (12.1%) in 16 shifts between layers (with the right sign in 16 of the 16 of 0.3 eV or more) and 0.42 eV (42% of a typical shift of 1 eV) in 38 lines counted from another element's or from a metal's Fermi level. Our marks are 25% with nine right signs in ten for each of the first two groups, and 0.5 eV for the third. By those, the first misses. Without GeO₂'s values, whose miss led us to change Ge's PAW file, the first group was 0.29 eV (26.6%) off, and the first misses. 49 more measured values have no calculated one. A measured peak's assignment to a bonding is itself often inferred, and some were measured on another shell, as Ga's and Ge's 3d. Of the shifts in the first two groups, Si's 36 were 0.20 eV (10.8%) off. As a test of the frozen core, HSE06's shifts between gas molecules were set against all-electron ΔSCF in PySCF: Si 2p was, on average over 5 shifts, 0.26 eV (12%) too large. In r²SCAN, a cell of twice the area moved six shifts in three clean stacks by up to 0.04 eV (4% of a shift of 1 eV), and a 4 × 4 mesh of k-points by up to 0.01. A shift between two layers includes this model's interface dipole. Its error can only be judged from the band offsets, which have the functional's own error too. In our DFT code's HSE06 its barrier for holes from Si into amorphous SiO₂, as a mean over its interfaces, is 0.69 eV (15%) under the median of 4 laboratories' measurements. Over this study's defects the size checks average 0.02, 0.03 and 0.07 eV at charges 0, ±1 and ±2 (about 9, 3 and 6% of the initial-state changes), though far-reaching forms have none. At ±3 and ±4, where few have one, the correction for the defect's images averages 0.4 eV (25%). No higher charge has one, so those are the least sure. ", "notes": ["With the defect in charge −1, a neighbouring Si has moved into the vacant site; Si64 has moved onto the site of Si56; in a cell of twice the area, where it may have relaxed to another form, the potential at these atoms differs by up to 0.35 eV in our DFT code's HSE06.", "With the defect in charge −2, the carrier's largest share is on Si55, to which the missing atom wasn't bonded; a neighbouring Si has moved into the vacant site.", "The Fermi levels given are this cell's. With the changes of HSE06's energies in a cell of twice the area, another charge is the lowest over 14% of the gap.", "An unpaired electron splits the lines of the atoms that it lies on, and the values are of the mean.", "No value is given where it wasn't run, as r²SCAN's hole had drawn electrons into an empty level. That is so in HSE06 for Si55 in charge −1.", "No value is given where the hole pulls an empty level under the filled ones, and draws electrons into it, which sudden photoemission need not do. That is so in r²SCAN and PBEsol for Si55 in charge −1."], "conventions": "A shift is positive where the binding energy is higher, and counts from a layer's mean line in the clean stack: Si 2p from that of the Si. A mean line is that of the layer's regular inner atoms, with their mean initial state and the mean screening of up to three of them. A shift's initial-state part is that of the core's Kohn–Sham level in the ground state, and its final-state part is the rest, which comes from how the hole is screened. Each binding energy is calculated as a difference from the same line in a gas, and put on an absolute scale by the measured Si 2p at 107.3 eV in SiH₄ (as given in Ozaki, arXiv:1607.05544, 2016). A shift uses no measured value. The valence edge of Si is its bulk's, at the layer's middle in the clean stack, in each functional's own bands, and a crystal's includes spin–orbit coupling. Its distance from this cell's last filled level is our DFT code's, with r²SCAN's for PBEsol. A measurement from the Fermi level is higher by that level's height over the edge. An IAO charge is an atom's charge in our DFT code's intrinsic atomic orbitals, in HSE06, without the hole. Atoms keep their numbers in the clean stack. A depth counts from the plane that divides two layers, which an interface's own atoms can lie on either side of. Both interfaces are Si(001) under SiO₂. Added atoms follow the last. A change is an atom's binding energy with the defect, less its own in the clean stack. Places in Å count from the defect's centre, with z across the layers. A size check is what a cell of twice the area, relaxed again, would add to a line's initial-state part, going by the potential at that atom in our DFT code's HSE06. The values don't include it.", "mean_lines_of_the_clean_stack": [{"line": "Si 2p", "layer": "Si", "inner_atoms": 72, "of_which_a_hole_counts_in_the_mean": 1, "shift_eV": "the zero", "Si 2p binding energy from the valence edge of Si, eV": {"HSE06": 99.15, "r²SCAN": 99.28, "PBEsol": 99.6}, "standard_deviation_of_their_initial_state_shifts_in_PBEsol_eV": 0.08, "slope_of_the_layer's_initial_state_shifts_along_z_in_PBEsol_eV_per_nm": -0.02, "part of the line that is screening by the other layers, in the continuum model, eV": 0.02}, {"line": "Si 2p", "layer": "amorphous SiO₂", "inner_atoms": 17, "of_which_a_hole_counts_in_the_mean": 3, "shift_eV": {"HSE06": 4.18, "r²SCAN": 4.29, "PBEsol": 3.9}, "Si 2p binding energy from the valence edge of Si, eV": {"HSE06": 103.33, "r²SCAN": 103.57, "PBEsol": 103.5}, "standard_deviation_of_their_initial_state_shifts_in_PBEsol_eV": 0.23, "slope_of_the_layer's_initial_state_shifts_along_z_in_PBEsol_eV_per_nm": 0.71, "part of the line that is screening by the other layers, in the continuum model, eV": -0.23}], "the_same_atoms_in_the_clean_stack": [{"atom": "Si43", "place": "7.4 Å into the Si from interface 2", "bonds_angstrom": {"Si40": 2.345, "Si56": 2.348, "Si51": 2.356, "Si35": 2.36}, "iao_charge": 0.0, "Si 2p shift, eV": {"HSE06": -0.02, "r²SCAN": -0.02, "PBEsol": -0.02}, "parts_of_PBEsol's_shift_eV": {"initial_state": -0.02, "final_state": 0.0}}, {"atom": "Si55", "place": "8.8 Å into the Si from interface 2", "bonds_angstrom": {"Si46": 2.354, "Si64": 2.356, "Si47": 2.357, "Si61": 2.362}, "iao_charge": 0.0, "Si 2p shift, eV": {"HSE06": 0.02, "r²SCAN": 0.02, "PBEsol": 0.02}, "parts_of_PBEsol's_shift_eV": {"initial_state": 0.02, "final_state": 0.0}}], "with_the_defect": [{"charge": "0", "net_spin_moment_mu_B": 0, "Fermi levels at which our DFT code's HSE06 has it lowest of the charges that stayed at the defect, in eV over the valence edge of Si where that layer comes nearest, in a gap of 1.13 eV": [0.01, 0.74], "place": "8.8 Å into the Si from interface 2", "atoms_with_a_hole": [{"atom": "Si43", "which": "2.0 Å from the defect's centre", "place": "7.8 Å into the Si from interface 2", "bonds_angstrom": {"Si51": 2.351, "Si35": 2.369, "Si40": 2.486}, "bond_angles_degrees": [99, 101, 107], "iao_charge": -0.03, "Si 2p shift, eV": {"HSE06": 0.05, "r²SCAN": -0.05, "PBEsol": -0.06}, "parts_of_PBEsol's_shift_eV": {"initial_state": 0.36, "final_state": -0.42}, "change_eV": {"HSE06": 0.07, "r²SCAN": -0.04, "PBEsol": -0.04}, "parts_of_PBEsol's_change_eV": {"initial_state": 0.38, "final_state": -0.42}, "size_check_eV": 0.11}, {"atom": "Si55", "which": "3.9 Å from the defect's centre", "place": "8.8 Å into the Si from interface 2", "bonds_angstrom": {"Si47": 2.336, "Si46": 2.346, "Si64": 2.37, "Si61": 2.373}, "iao_charge": 0.0, "Si 2p shift, eV": {"HSE06": -0.09, "r²SCAN": -0.1, "PBEsol": -0.09}, "parts_of_PBEsol's_shift_eV": {"initial_state": -0.03, "final_state": -0.06}, "change_eV": {"HSE06": -0.11, "r²SCAN": -0.11, "PBEsol": -0.11}, "parts_of_PBEsol's_change_eV": {"initial_state": -0.05, "final_state": -0.06}, "size_check_eV": -0.02}], "near_atoms_angstrom": {"Si43": [1.42, 1.05, -1.01], "Si59": [1.43, -1.03, 1.02], "Si48": [-1.44, -1.02, -1.02], "Si64": [-1.46, 1.04, 0.99], "Si38": [-0.03, -2.5, -2.46], "Si72": [-0.1, 2.5, 2.45], "Si40": [0.01, 2.51, -2.45], "Si70": [0.05, -2.49, 2.5], "Si71": [-2.74, 0.0, 2.67], "Si67": [2.75, 0.02, 2.66], "Si49": [2.75, -2.67, -0.02], "Si53": [-2.76, -2.66, 0.03], "Si39": [-2.78, 0.06, -2.64], "Si35": [2.77, 0.01, -2.65], "Si51": [2.72, 2.71, 0.02], "Si55": [-2.79, 2.72, -0.01], "Si75": [1.27, 1.29, 3.95]}, "PBEsol's initial-state changes of the near atoms' lines, with no hole, eV": {"Si43 2p": 0.38, "Si59 2p": 0.53, "Si48 2p": 0.38, "Si64 2p": 0.56, "Si38 2p": 0.27, "Si72 2p": 0.24, "Si40 2p": 0.29, "Si70 2p": 0.22, "Si71 2p": -0.08, "Si67 2p": -0.09, "Si49 2p": -0.05, "Si53 2p": -0.16, "Si39 2p": -0.11, "Si35 2p": -0.1, "Si51 2p": -0.16, "Si55 2p": -0.05, "Si75 2p": -0.03}}, {"charge": "−1", "net_spin_moment_mu_B": 1, "hirshfeld_spins_in_dft's_HSE06": {"Si55": 0.45}, "Fermi levels at which our DFT code's HSE06 has it lowest of the charges that stayed at the defect, in eV over the valence edge of Si where that layer comes nearest, in a gap of 1.13 eV": [0.74, 1.07], "place": "8.8 Å into the Si from interface 2", "new_bonds_angstrom": {"Si43–Si64": 2.48, "Si48–Si64": 2.53, "Si59–Si64": 2.42}, "broken_bonds_angstrom": {"Si55–Si64": 3.57, "Si64–Si71": 2.91, "Si64–Si72": 2.69}, "atoms_with_a_hole": [{"atom": "Si43", "which": "2.2 Å from the defect's centre", "place": "7.6 Å into the Si from interface 2", "bonds_angstrom": {"Si51": 2.347, "Si40": 2.355, "Si35": 2.407, "Si64": 2.482}, "iao_charge": -0.05, "Si 2p shift, eV": {"HSE06": -0.48, "r²SCAN": -0.48, "PBEsol": -0.42}, "parts_of_PBEsol's_shift_eV": {"initial_state": -0.3, "final_state": -0.12}, "change_eV": {"HSE06": -0.47, "r²SCAN": -0.47, "PBEsol": -0.4}, "parts_of_PBEsol's_change_eV": {"initial_state": -0.28, "final_state": -0.12}, "size_check_eV": 0.01}, {"atom": "Si55", "which": "4.0 Å from the defect's centre", "place": "8.8 Å into the Si from interface 2", "bonds_angstrom": {"Si46": 2.336, "Si47": 2.337, "Si61": 2.339}, "bond_angles_degrees": [110, 111, 111], "iao_charge": -0.05, "size_check_eV": -0.35}], "near_atoms_angstrom": {"Si64": [-0.28, 0.4, 0.58], "Si48": [-1.37, -1.12, -1.11], "Si43": [1.2, 1.37, -1.15], "Si59": [1.26, -1.25, 1.44], "Si72": [-0.02, 2.43, 2.33], "Si71": [-2.48, 0.03, 2.46], "Si38": [-0.04, -2.55, -2.54], "Si35": [2.64, 0.1, -2.6], "Si49": [2.64, -2.61, 0.05], "Si40": [-0.05, 2.74, -2.6], "Si39": [-2.75, 0.08, -2.62], "Si53": [-2.74, -2.66, 0.04], "Si51": [2.7, 2.77, 0.0], "Si70": [0.02, -2.73, 2.77], "Si67": [2.76, -0.05, 2.75], "Si55": [-2.81, 2.84, 0.0], "Si75": [1.29, 1.29, 3.96]}, "PBEsol's initial-state changes of the near atoms' lines, with no hole, eV": {"Si64 2p": 0.56, "Si48 2p": -0.15, "Si43 2p": -0.28, "Si59 2p": -0.2, "Si72 2p": -0.06, "Si71 2p": -0.42, "Si38 2p": -0.1, "Si35 2p": -0.16, "Si49 2p": -0.12, "Si40 2p": -0.28, "Si39 2p": -0.28, "Si53 2p": -0.36, "Si51 2p": -0.38, "Si70 2p": -0.35, "Si67 2p": -0.37, "Si55 2p": -0.22, "Si75 2p": -0.32}}, {"charge": "−2", "net_spin_moment_mu_B": 0, "Fermi levels at which our DFT code's HSE06 has it lowest of the charges that stayed at the defect, in eV over the valence edge of Si where that layer comes nearest, in a gap of 1.13 eV": [1.07, 1.13], "place": "8.8 Å into the Si from interface 2", "new_bonds_angstrom": {"Si43–Si64": 2.57, "Si48–Si64": 2.58, "Si59–Si64": 2.49}, "broken_bonds_angstrom": {"Si55–Si64": 3.08, "Si64–Si71": 2.67}, "atoms_with_a_hole": [{"atom": "Si43", "which": "2.1 Å from the defect's centre", "place": "7.7 Å into the Si from interface 2", "bonds_angstrom": {"Si51": 2.353, "Si40": 2.36, "Si35": 2.423, "Si64": 2.569}, "iao_charge": -0.09, "Si 2p shift, eV": {"HSE06": -0.9, "r²SCAN": -0.89, "PBEsol": -0.76}, "parts_of_PBEsol's_shift_eV": {"initial_state": -0.61, "final_state": -0.15}, "change_eV": {"HSE06": -0.88, "r²SCAN": -0.87, "PBEsol": -0.75}, "parts_of_PBEsol's_change_eV": {"initial_state": -0.59, "final_state": -0.16}, "size_check_eV": 0.04}, {"atom": "Si55", "which": "3.7 Å from the defect's centre", "place": "8.9 Å into the Si from interface 2", "bonds_angstrom": {"Si46": 2.346, "Si47": 2.347, "Si61": 2.392}, "bond_angles_degrees": [101, 101, 106], "iao_charge": -0.25, "Si 2p shift, eV": {"HSE06": -1.37, "r²SCAN": -1.34, "PBEsol": -1.13}, "parts_of_PBEsol's_shift_eV": {"initial_state": -0.91, "final_state": -0.22}, "change_eV": {"HSE06": -1.39, "r²SCAN": -1.35, "PBEsol": -1.14}, "parts_of_PBEsol's_change_eV": {"initial_state": -0.93, "final_state": -0.21}, "size_check_eV": -0.11}], "near_atoms_angstrom": {"Si64": [-0.48, 0.5, 0.7], "Si48": [-1.4, -1.1, -1.1], "Si43": [1.13, 1.38, -1.1], "Si59": [1.2, -1.2, 1.42], "Si72": [-0.01, 2.41, 2.39], "Si71": [-2.43, 0.0, 2.46], "Si38": [-0.07, -2.54, -2.52], "Si35": [2.6, 0.12, -2.56], "Si49": [2.61, -2.59, 0.07], "Si55": [-2.62, 2.63, 0.08], "Si40": [-0.08, 2.76, -2.59], "Si39": [-2.78, 0.09, -2.62], "Si53": [-2.74, -2.68, 0.02], "Si51": [2.68, 2.75, 0.0], "Si70": [0.04, -2.74, 2.76], "Si67": [2.76, -0.06, 2.74], "Si27": [1.33, -1.29, -3.95]}, "PBEsol's initial-state changes of the near atoms' lines, with no hole, eV": {"Si64 2p": 0.37, "Si48 2p": -0.52, "Si43 2p": -0.59, "Si59 2p": -0.54, "Si72 2p": -0.48, "Si71 2p": -0.59, "Si38 2p": -0.36, "Si35 2p": -0.39, "Si49 2p": -0.33, "Si55 2p": -0.93, "Si40 2p": -0.6, "Si39 2p": -0.6, "Si53 2p": -0.62, "Si51 2p": -0.63, "Si70 2p": -0.61, "Si67 2p": -0.62, "Si27 2p": -0.48}}], "agreement_of_the_functionals_on_the_changes": {"margin": 0.1, "all methods": {"on_each_atom's_sign": {"agree": 4, "disagree": 0, "too_close_to_tell": 1}, "on_each_pair's_order": {"agree": 9, "disagree": 0, "too_close_to_tell": 1}}, "r²SCAN against HSE06": {"on_each_atom's_sign": {"agree": 4, "disagree": 0, "too_close_to_tell": 1}, "on_each_pair's_order": {"agree": 9, "disagree": 0, "too_close_to_tell": 1}, "mean_difference": -0.012, "mean_absolute_difference_as_percent_of_the_mean_size": 5.5, "mean_absolute_difference_in_changes_between_atoms_as_percent_of_their_mean_size": 8.4}, "PBEsol against HSE06": {"on_each_atom's_sign": {"agree": 4, "disagree": 0, "too_close_to_tell": 1}, "on_each_pair's_order": {"agree": 9, "disagree": 0, "too_close_to_tell": 1}, "mean_difference": 0.068, "mean_absolute_difference_as_percent_of_the_mean_size": 19.2, "mean_absolute_difference_in_changes_between_atoms_as_percent_of_their_mean_size": 23.0}}, "median minutes for one hole on 32 CPUs, with each functional starting from the last one's orbitals": {"PBEsol": 2.5, "r²SCAN": 3.2, "HSE06": 12.4}, "run_times": ["single points of the ground state in VASP, in PBEsol, then r²SCAN, then HSE06, 4 runs (207 to 208 atoms): 1,495 to 2,409 s each on 32 vCPUs (AMD EPYC).", "single points with a core hole in VASP, in PBEsol, then r²SCAN, then HSE06, 11 runs (207 to 208 atoms): 977 to 2,485 s each on 32 vCPUs (AMD EPYC, Intel Xeon).", "single points with a core hole in VASP, in PBEsol, then r²SCAN (207 atoms): 461 s on 32 vCPUs (AMD EPYC)."]}